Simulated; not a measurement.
{"formula": "C10H10O3", "space_group": "P-1", "property": "refractive index and optical absorption", "method": {"name": "r²SCAN+rVV10 by independent particles, moved to HSE06's gap, without excitons, local fields, phonons or spin–orbit coupling", "program": "dft", "known_error": "In our tests on three crystals of molecules or rare-gas atoms the refractive index was 6 to 9% too high, partly because their relaxed cells are denser than the measured ones."}, "notes": ["Local fields, which are strong in a molecule or a molecular ion, would lower the index most along its bonds, and can halve the birefringence, though they hardly changed a carbonate's.", "The onsets rest on HSE06's gap, which is too narrow in such crystals, and leave out excitons, which lower a real edge and so take back much of that error, or reverse it. In our two tests, that gap lay 0.3 and 0.4 eV above the measured edge of absorption.", "Coordinates of k are in the reciprocal axes of the conventional cell.", "The remaining notes are on the crystal's structure and ground state.", "In a crystal of molecules, the gap in r²SCAN+rVV10 was typically 35 to 45% narrower than by G₀W₀ in our tests."], "values": {"refractive_index_at_long_wavelengths": 1.86, "electronic_permittivity": 3.57, "refractive_index_at_589_nm": 1.98, "refractive_index_at_589_nm_by_polarisation": {"at 46° from a": 1.53, "at 30° from c": 1.85, "at 44° from a": 2.57}, "birefringence_at_long_wavelengths": 0.773, "birefringence_at_589_nm": 1.038, "abbe_number": 7.6, "onset_of_direct_absorption_at_1_per_μm_eV": 3.22, "onset_above_band_gap_eV": 0.17, "onset_of_direct_absorption_at_10_per_μm_eV": 3.28, "direct_absorption_at_589_nm_per_μm": 0, "efficiency_of_an_ideal_solar_cell_0.5_μm_thick_by_direct_absorption_percent": 2.6}, "structure": {"cell": {"a": 4.683, "b": 8.117, "c": 11.481, "alpha": 110.32, "beta": 91.41, "gamma": 96.2}, "sites": [["C", "2i", 0.0166, 0.0231, 0.2556], ["C", "2i", 0.0728, 0.1023, 0.6898], ["C", "2i", 0.1361, 0.9868, 0.854], ["C", "2i", 0.2432, 0.5031, 0.14], ["C", "2i", 0.2595, 0.1577, 0.3048], ["C", "2i", 0.3038, 0.232, 0.7412], ["C", "2i", 0.3255, 0.6762, 0.5521], ["C", "2i", 0.3653, 0.1156, 0.9066], ["C", "2i", 0.4278, 0.1887, 0.409], ["C", "2i", 0.4514, 0.2394, 0.8507], ["H", "2i", 0.0434, 0.8973, 0.3929], ["H", "2i", 0.0626, 0.4192, 0.0791], ["H", "2i", 0.0702, 0.8909, 0.8977], ["H", "2i", 0.0961, 0.4901, 0.587], ["H", "2i", 0.18, 0.5587, 0.2353], ["H", "2i", 0.3119, 0.2421, 0.2507], ["H", "2i", 0.3674, 0.3265, 0.6966], ["H", "2i", 0.3915, 0.1123, 0.4693], ["H", "2i", 0.4235, 0.4271, 0.1376], ["H", "2i", 0.482, 0.1252, 0.9919], ["O", "2i", 0.1713, 0.6535, 0.4568], ["O", "2i", 0.2732, 0.58, 0.6231], ["O", "2i", 0.3227, 0.6398, 0.0909]], "relaxed_in": "r²SCAN+rVV10", "starting_structure": "a measured one from the Crystallography Open Database"}, "ground_state": {"method": "r²SCAN+rVV10", "program": "dft", "energy_above_hull_meV_per_atom": 195, "magnetic_order": "none"}, "notes_on_the_results": {"notes": ["Every transition is moved up by 0.67 eV, which makes the least direct gap 3.18 eV, as in HSE06. The band gap in HSE06 is 3.05 eV, and without phonons nothing is absorbed between the two.", "The transition across r²SCAN+rVV10's least direct gap, at the zone-boundary point k = (0.5, −0.5, 0.5), is forbidden or nearly so: its Kane energy 2|p|²/m is under 0.01 eV. The first transition at that point whose mean Kane energy is 1 eV or more lies 0.12 eV higher. But absorption is strong just above that gap, so the transition across the least direct gap doesn't describe the edge.", "Some polarisation reaches 1 per μm at 3.20 eV, but from 4.04 to 4.45 eV none does, and only at 4.69 eV do they all. The first polarisation lies at 35° from a and the last at 45° from b, 31° apart. In between, the strongest absorption falls back to 0.00 per μm, at 4.12 eV.", "Up to 10 eV, the mean ε₂, smoothed by 0.1 eV, has 5 peaks, of which the lowest in energy and the most prominent are 8.5 at 3.5 eV, 3.5 at 4.9 eV, 2.0 at 5.8 eV and 1.8 at 7.2 eV.", "The mean indices, the absorption, its onsets and the efficiency are from n and k averaged over the three principal polarisations, whose permittivities are the eigenvalues of the complex tensor. The electronic permittivity is the mean of those eigenvalues in the static limit, and so needn't be the mean index squared.", "Sunlight (AM1.5G) offers 1.6 mA/cm² above the band gap of 3.05 eV, of which a film 500 nm thick on a mirror, with no reflection at its front, absorbs 1.0 by direct transitions. With only the radiative loss of a perfect absorber with that gap, a film's efficiency would be 2.6%.", "At photon energies where a polarisation has a negative ε₁ and an ε₂ under 0.05, it reflects light and hardly absorbs it, so its k counts as zero in the absorption, the onsets and the efficiency.", "The remaining notes are on the crystal's structure and ground state.", "Its volume ends 9% smaller than in the measured structure from which it began. The calculation leaves out thermal and zero-point expansion."]}, "run_times": {"this_property": ["HSE06 single point with band energies (46 atoms, 30 k-points, bands at 7 k-points): 14 s on 32 vCPUs (AMD EPYC).", "r²SCAN+rVV10 single point with independent-particle optics (46 atoms, 48 k-points, 24-point k-mesh for the optics, 172 bands, k·p interpolation between the k-points): 48 s on 16 vCPUs (Intel Xeon).", "r²SCAN+rVV10 single point with independent-particle optics (46 atoms, 48 k-points, 1 k-point for the optics, 63 empty bands): 41 s on 16 vCPUs (Intel Xeon).", "Together these used 31 vCPU-minutes."]}}